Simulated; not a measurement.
{"formula": "MgTiCo2", "space_group": "P4/mmm", "property": "altermagnetism and spin splitting", "method": {"name": "r²SCAN", "program": "dft", "known_error": "Its classing of a given order agreed with a second analysis for all 137 antiferromagnets in our tests, so it is as sure as the calculated order and structure."}, "notes": ["In the calculated order, spins are opposed in all of the Co–Co pairs at 2.72 Å and in none at 3.00 Å. The real crystal's pattern can be another.", "The remaining notes are on the crystal's structure and ground state.", "r²SCAN puts the magnetic metals Cr, Fe and Co too low in energy beside many of their compounds, so one that has been made can seem unstable, most of all where that element is among its competing phases.", "r²SCAN can give a metal moments that are too large, or that the real one lacks, and can choose the wrong order."], "caution": "The crystal's structure or ground state is in some doubt; see the notes after the results.", "values": {"is_altermagnet": false, "largest_spin_moment_within_a_sphere_μB": 1.14}, "structure": {"cell": {"a": 3.002, "c": 6.014}, "sites": [["Mg", "1a", 0, 0, 0], ["Ti", "1b", 0, 0, 0.5], ["Co", "2h", 0.5, 0.5, 0.2739]], "relaxed_in": "r²SCAN", "starting_structure": "a calculated one from the Alexandria database"}, "ground_state": {"method": "r²SCAN", "program": "dft", "energy_above_hull_meV_per_atom": 35, "magnetic_order": "antiferromagnetic"}, "notes_on_the_results": {"notes": ["It isn't an altermagnet, since an inversion takes one spin's atoms to the other's, which makes the two spins' bands the same at every k-point. None of the orders that were searched is one.", "The remaining notes are on the crystal's structure and ground state.", "Learned potentials relaxed some other structures of this formula and put them higher, and DFT didn't calculate them, so one may still be lower."]}}